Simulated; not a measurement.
{"formula": "NbI3BrCl", "space_group": "P-1", "property": "electric field gradients and quadrupole couplings", "method": {"name": "r²SCAN+rVV10", "program": "dft", "known_error": "In our tests on 74 crystals, 83 quadrupole couplings of various elements lay typically 10% from the measured ones, and within 25% four times in five, though small ones can be far off."}, "notes": ["The gradients are for atoms at rest. Vzz is the tensor's principal value of largest size. A coupling is the size of eQVzz/h, for the isotope's tabulated quadrupole moment Q (Stone, IAEA, INDC(NDS)-0833, 2021). A site's number counts its element's sites in the structure's order.", "Spin–orbit coupling is left out, which can move the gradients at and beside I. In our tests it moved some heavy elements' by next to nothing, and Bi's in Bi₂Se₃ by over half.", "The remaining notes are on the crystal's structure and ground state.", "With spin–orbit coupling a gap in r²SCAN+rVV10 is usually too narrow, so it needn't be nearer the real one than the gap without."], "caution": "Some of these results are doubtful; see the notes after them.", "structure": {"cell": {"a": 6.358, "b": 7.136, "c": 10.417, "alpha": 105.45, "beta": 92.58, "gamma": 111.87}, "sites": [["Nb", "2i", 0.0991, 0.2067, 0.2163], ["I", "2i", 0.1225, 0.8183, 0.5745], ["I", "2i", 0.2838, 0.1701, 0.959], ["I", "2i", 0.4823, 0.5485, 0.3283], ["Br", "2i", 0.0925, 0.5905, 0.8614], ["Cl", "2i", 0.2594, -0.0271, 0.2462]], "relaxed_in": "r²SCAN+rVV10", "starting_structure": "a calculated one from the Open Quantum Materials Database"}, "values": {"sites": {"Nb": {"Vzz_1e21_V_per_m2": -9.77, "asymmetry": 0.31, "isotope": "93Nb", "quadrupole_coupling_size_MHz": 75.6, "highest_NQR_line_MHz": 12.5}, "I1": {"Vzz_1e21_V_per_m2": 22.7, "asymmetry": 0.93, "isotope": "127I", "quadrupole_coupling_size_MHz": 377, "highest_NQR_line_MHz": 101}, "I2": {"Vzz_1e21_V_per_m2": -43.6, "asymmetry": 0.23, "isotope": "127I", "quadrupole_coupling_size_MHz": 725, "highest_NQR_line_MHz": 215}, "I3": {"Vzz_1e21_V_per_m2": 23.4, "asymmetry": 0.94, "isotope": "127I", "quadrupole_coupling_size_MHz": 389, "highest_NQR_line_MHz": 104}, "Br": {"Vzz_1e21_V_per_m2": 13.5, "asymmetry": 0.17, "isotope": "79Br", "quadrupole_coupling_size_MHz": 101, "highest_NQR_line_MHz": 50.7}, "Cl": {"Vzz_1e21_V_per_m2": 6.47, "asymmetry": 0.04, "Vzz_axis": "at 12° to its shortest bond (to Nb)", "isotope": "35Cl", "quadrupole_coupling_size_MHz": 12.8, "highest_NQR_line_MHz": 6.4}}}, "ground_state": {"method": "r²SCAN+rVV10", "program": "dft", "energy_above_hull_meV_per_atom": 7, "magnetic_order": "none"}, "notes_on_the_results": {"notes": ["By Löwdin's projections, Cl's p orbital along the axis of Vzz holds 1.70 electrons, and the two across it 1.81 each on average. These counts move charge from anions to cations, so they compare only between sites with like neighbours, and to about 0.03 electron. In our tests an imbalance of under 0.2 electron followed the gradient poorly.", "Where the asymmetry is near 1, Vzz's sign and axis say little.", "The remaining notes are on the crystal's structure and ground state.", "In our tests on crystals of molecules, so narrow a gap in r²SCAN+rVV10 was typically 25 to 40% narrower than HSE06's."]}, "run_times": {"this_property": ["r²SCAN+rVV10 single point with electric field gradients (12 atoms, 100 k-points): 23 s on 16 vCPUs (Intel Xeon).", "r²SCAN+rVV10 single point (12 atoms, 100 k-points): 11 s on 16 vCPUs (AMD EPYC).", "Together these used 9.1 vCPU-minutes."]}}